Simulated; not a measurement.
{"formula": "MgAs2", "space_group": "I4_122", "property": "point defect", "of": {"defect": "Te on As's site"}, "method": {"name": "r²SCAN supercell at one k-point, searched from several starting structures in PBEsol, corrected for its size, and set against HSE06's band edges", "program": "VASP 6.6.1, with our DFT code for the band edges and the permittivity, and pydefect 0.10.1 for the correction"}, "notes": ["Charges from +1 to −3 were calculated, in a supercell of 48 atoms whose images lie 11.2 Å apart. There, at one mean-value k-point, away from Γ, VASP relaxed 20 defect structures with PBEsol, and then, with r²SCAN, the best at each charge that the defect held. A relaxation stops, often at its first step in the second functional, once it is predicted to gain under 4 meV more in the first or 8 meV in the second, and that gain is counted. One that runs out of steps may have up to 50 meV left. The size correction (after Kumagai and Oba) uses a static permittivity of 12.4 to 14.0 by axis.", "Only the nearest neighbours are listed, so longer bonds may be left out.", "The remaining notes are on the crystal's structure and ground state.", "The gap in r²SCAN is typically 20 to 30% too narrow, by our tests."], "caution": "Some of these results are doubtful; see the notes after them.", "values": {"host_band_gap_eV": 1.49, "stable_charges": [1, 0], "transition_levels": [{"charges": "+1/0", "above_valence_band_eV": 1.36, "below_conduction_band_eV": 0.13}], "formation_energy_with_fermi_level_at_valence_band_top_eV": {"+1": 0.25, "0": 1.61, "-1": 3.11, "-2": 5.14, "-3": 6.89}, "formation_energy_with_fermi_level_in_mid_gap_eV": 0.99, "growth_for_these_energies": {"favours_the_defect": "most", "chemical_potentials_from_elements_at_0_K_eV": {"Te": -0.84, "As": -0.06}, "in_equilibrium_with": ["the phases into which the crystal would decompose, in its place", "solid Mg₃As₂ from the Materials Project", "solid MgAs₄ from the Materials Project", "solid MgTe from the Materials Project"]}, "unpaired_electrons": {"+1": 0, "0": 1}}, "structure": {"cell": {"a": 7.945, "c": 4.602}, "sites": [["Mg", "4a", 0, 0, 0], ["As", "8f", 0.4432, 0.25, 0.125]], "relaxed_in": "r²SCAN", "starting_structure": "a calculated one from the Alexandria database"}, "ground_state": {"method": "r²SCAN", "program": "our DFT code", "energy_above_hull_meV_per_atom": 46, "magnetic_order": "none"}, "notes_on_the_results": {"notes": ["Aligned by the mean electrostatic potential, HSE06's valence-band top lies 0.24 eV below r²SCAN's, and its conduction-band bottom 0.08 eV above r²SCAN's, whose gap is 1.17 eV with the supercell's settings. Unless it is said below, a deep level stays put while those edges move, so its depth changes by that edge's shift.", "No negative state was found to be stable in the gap (though the crossing (0/−1) lies only 0.02 eV inside the conduction band).", "At a charge of +1, it has 2 As at 2.64 Å and 2 Mg at 2.93 Å, where As had 2 As at 2.46 Å and 2 Mg at 2.67 Å. At a charge of 0, with one unpaired electron and 66% of the atoms' spin on one As and one Te, it has 2 As at 2.66 to 3.08 Å and 2 Mg at 2.85 Å, where As had 2 As at 2.46 Å and 2 Mg at 2.67 Å, and lies 0.3 Å off the site.", "At a charge of −1 it or the atoms near it can rearrange, but the best such structure that was found misses being stable by 0.02 eV where it comes nearest: it has 1 As at 2.67 Å and 2 Mg at 2.82 Å, where As had 2 As at 2.46 Å and 2 Mg at 2.67 Å (of which 1 As is now 3.56 Å away), and lies 0.5 Å off the site, and one As atom has moved 0.7 Å away from the defect's site.", "These energies put the crystal 46 meV per atom above its competing phases of other formulas, so it is taken as level with them, which narrows the chemical potentials' range or fixes them.", "The remaining notes are on the crystal's structure and ground state.", "Only estimates put some other structures of this formula higher, so one may still be lower. They rest on stored DFT results in our DFT code's r²SCAN+rVV10, shifted by a fit to the scale of our DFT code's r²SCAN. Only the shift depends on structures that a learned potential relaxed."], "on_the_method": {"known_error": "Twenty donors' levels were 0.15 eV from measured ones on average, but the seven deeper than 0.1 eV were 0.4 off and the worst 1.4; formation energies were 0.5 eV off for Schottky and Frenkel pairs, nearly all in halides, and a like calculation of neutral oxygen vacancies was 0.8 eV off."}}, "run_times": {"this_property": ["Our DFT code, r²SCAN single point (6 atoms, 81 k-points): 4 s on 4 vCPUs (AMD EPYC 9R45).", "Our DFT code, HSE06 single point with band energies (6 atoms, 6×6×6 k-mesh, bands at 2 k-points): 69 s on 16 vCPUs (Intel Xeon).", "Our DFT code, r²SCAN single point with band energies (6 atoms, 192 k-points, bands at 4 k-points): 9 s on 4 vCPUs (Intel Xeon 6975P-C).", "Our DFT code, r²SCAN DFPT Γ-point phonons, permittivity and Born charges with their ground state (6 atoms, 160 k-points, 640-point k-mesh for the density and further k-points of its own for the field's response): 35 s on 16 vCPUs (AMD EPYC).", "pydefect, finite-size charge corrections, 22 runs: 2 to 3 s each on 4 vCPUs (AMD EPYC), summing to 50 s.", "Its runs, timed or not, include those on the perfect crystal, and any on an element, but not those behind its hull of competing phases."]}}